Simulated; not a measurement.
{"formula": "MgPd9Sb2", "space_group": "P4/mmm", "property": "electric field gradients and quadrupole couplings", "method": {"name": "r²SCAN", "program": "our DFT code", "known_error": "In our tests on 74 crystals, 83 quadrupole couplings of various elements lay typically 10% from the measured ones, and within 25% four times in five, though small ones can be far off."}, "notes": ["The gradients are for atoms at rest. Vzz is the tensor's principal value of largest size. A coupling is the size of eQVzz/h, for the isotope's tabulated quadrupole moment Q (Stone, IAEA, INDC(NDS)-0833, 2021). A site's number counts its element's sites in the structure's order.", "Spin–orbit coupling is left out, which can move the gradients at and beside Sb. In our tests it moved some heavy elements' by next to nothing, and Bi's in Bi₂Se₃ by over half."], "caution": "Some of these results are doubtful; see the notes after them.", "values": {"sites": {"Mg": {"Vzz_1e21_V_per_m2": 0.3, "asymmetry": 0.0, "isotope": "25Mg", "quadrupole_coupling_size_MHz": 1.43, "highest_NQR_line_MHz": 0.43}, "Pd1": {"Vzz_1e21_V_per_m2": -4.11, "asymmetry": 0.0, "isotope": "105Pd", "quadrupole_coupling_size_MHz": 65.6, "highest_NQR_line_MHz": 19.7}, "Pd2": {"Vzz_1e21_V_per_m2": -8.78, "asymmetry": 0.03, "isotope": "105Pd", "quadrupole_coupling_size_MHz": 140, "highest_NQR_line_MHz": 42.0}, "Pd3": {"Vzz_1e21_V_per_m2": -9.42, "asymmetry": 0.0, "isotope": "105Pd", "quadrupole_coupling_size_MHz": 150, "highest_NQR_line_MHz": 45.1}, "Pd4": {"Vzz_1e21_V_per_m2": -7.05, "asymmetry": 0.2, "isotope": "105Pd", "quadrupole_coupling_size_MHz": 113, "highest_NQR_line_MHz": 33.5}, "Sb": {"Vzz_1e21_V_per_m2": 0.5, "asymmetry": 0.0, "Vzz_axis": "along c", "isotope": "121Sb", "quadrupole_coupling_size_MHz": 6.59, "highest_NQR_line_MHz": 1.98}}}, "structure": {"cell": {"a": 3.995, "c": 11.938}, "sites": [["Mg", "1a", 0, 0, 0], ["Pd", "1c", 0.5, 0.5, 0], ["Pd", "2e", 0, 0.5, 0.5], ["Pd", "2h", 0.5, 0.5, 0.3356], ["Pd", "4i", 0, 0.5, 0.1647], ["Sb", "2g", 0, 0, 0.3239]], "relaxed_in": "r²SCAN", "starting_structure": "a calculated one from the Alexandria database"}, "ground_state": {"method": "r²SCAN", "program": "our DFT code", "energy_above_hull_meV_per_atom": 12, "magnetic_order": "none"}, "notes_on_the_results": {"notes": ["At Sb, a coarser mesh of k-points changes the gradient by 13%.", "By Löwdin's projections, Sb's p orbital along the axis of Vzz holds 1.03 electrons, and the two across it 1.03 each on average. These counts move charge from anions to cations, so they compare only between sites with like neighbours, and to about 0.03 electron. In our tests an imbalance of under 0.2 electron followed the gradient poorly.", "The gradient at Pd1, Pd2, Pd3 and Pd4 is what is left of large parts that cancel. In our repeats of gradients over 0.3 × 10²¹ V/m² that passed our other checks, our DFT code's and VASP's sizes differed by over a quarter at 3 of 36 sites of Pd and 12 of 55 of Pt.", "At Mg, Pd1, Pd2, Pd3 and Pd4, a coarser mesh of k-points may change the gradient by up to a quarter, or by 0.04 × 10²¹ V/m² where it is small."]}, "run_times": {"this_property": ["Our DFT code, r²SCAN single point with electric field gradients (12 atoms, 968 k-points): 11 s on 16 vCPUs (AMD EPYC).", "Our DFT code, r²SCAN single point with electric field gradients (12 atoms, 486 k-points): 28 s on 4 vCPUs (Intel Xeon).", "Our DFT code, r²SCAN single point (12 atoms, 486 k-points): 58 s on 4 vCPUs (AMD EPYC).", "Together these used 8.7 vCPU-minutes."]}}